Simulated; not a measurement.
{"formula": "CuMgP4O12", "space_group": "C2/c", "property": "lattice thermal conductivity", "of": {"temperature_K": 600}, "method": {"name": "the phonons' Boltzmann equation with three-phonon, four-phonon and isotope scattering but none by spins, and wave-like tunnelling between branches, on forces from r²SCAN", "program": "The DFT code, phono3py 4.13 and FourPhonon 1.3, with our own scripts for the force constants", "known_error": "In our test of r²SCAN near 300 K on 7 crystals with such strongly damped phonons, it was typically a factor of 1.4 from the measured value, and mostly too low. None of those was a metal or a magnet, or held hydrogen."}, "notes": ["The crystal is taken as perfectly ordered, and any mixing of its elements on one kind of site, as in a solid solution, would usually lower the conductivity, and greatly if their masses differ widely.", "The conductivity is a mean over directions, for the perfect lattice as it is at 0 K, whether or not that survives to this temperature.", "The force constants were fitted to the forces in 70 randomly displaced supercells, with Born charges found by perturbation theory with PBEsol+U, on the crystal as relaxed in that, with a U of 7 eV on Cu.", "The forces are those of the ferromagnetic state that was calculated, at 0 K. Heat that the spins carry is left out, and so is their scattering of phonons. That scattering would lower the lattice's part, above all where the spins are disordered. In our test at 300 K, MnF₂, MnO and MnTe, and NiO and Fe₂O₃ with a U, came out at 0.7 to 1.4 times their measured conductivities, but Cr₂O₃ at 3.4 times.", "The strongest bonds set the cubic forces' share, which says little of a loosely held atom.", "The carriers' medians are weighted by the heat that each mode carries, and that of the free path needn't be the product of the other two. These medians follow whichever modes still carry the heat, so more scattering can raise them.", "Branches are counted from the lowest at each wavevector.", "The phonons' mesh has 150 wavevectors, and a listed mode's share of the heat is that of all its equivalent wavevectors together. The modes nearest Γ also stand for the longer waves that the mesh misses, so their shares, and those of the lowest frequencies, depend on the mesh. The four-phonon rates are sampled at random, so the lifetime and share of a mode that is scattered mostly that way can be far off.", "Tunnelling between branches is in the conductivity, and is left out of the shares of the heat and of the medians.", "An element's sites are numbered in the order in which the structure lists them.", "The heat capacity and the diffusivity too are the vibrations' alone.", "Wavevectors q are in the reciprocal axes of the conventional cell.", "The remaining notes are on the crystal's structure and ground state.", "r²SCAN can choose the wrong magnetic order, or give one to a crystal that really has none."], "caution": "Some of these results are doubtful; see the notes after them.", "values": {"conductivity_W_per_m_K": 1.4, "conductivity_by_axis_W_per_m_K": {"a": 1.4, "b": 1.4, "c": 1.4}, "principal_conductivities_W_per_m_K": [1.3, 1.4, 1.6], "isotopically_pure_conductivity_W_per_m_K": 1.4, "conductivity_in_100_nm_grains_W_per_m_K": 1.4, "conductivity_by_axis_within_one_100_nm_grain_W_per_m_K": {"a": 1.3, "b": 1.4, "c": 1.4}, "frequency_below_which_heat_is_carried_in_100_nm_grains_cm-1": {"50%": 63, "90%": 493}, "percent_of_heat_by_the_lowest_three_branches_in_100_nm_grains": 59, "lattice_thermal_diffusivity_mm2_per_s": 0.48, "isochoric_heat_capacity_MJ_per_m3_K": 3.01, "heat_carriers": {"median_free_path_nm": 6.5, "median_speed_km_per_s": 3.1, "median_lifetime_ps": 2.0, "percent_of_heat_capacity_that_carries_half_the_heat": 0.44}, "frequency_below_which_heat_is_carried_cm-1": {"50%": 58, "90%": 436}, "percent_of_heat_by_frequency_cm-1": {"0 to 100": 66, "100 to 200": 14, "200 to 300": 6, "300 to 400": 4, "400 to 500": 2, "500 to 600": 3, "600 to 700": 1, "over 700": 5}, "percent_of_heat_by_branch": {"1": 26, "2": 29, "3": 8, "4": 1, "5": 1, "6": 1, "7 to 108": 34}, "modes_that_carry_the_most_heat": [{"branch": 3, "at": "q = (0, 0, 1/5)", "equivalent_wavevectors": 2, "frequency_cm-1": 43, "speed_km_per_s": 5.4, "lifetime_ps": 5.2, "percent_of_heat": 4.7}, {"branch": 2, "at": "q = (0, 1/5, 1/5)", "equivalent_wavevectors": 4, "frequency_cm-1": 41, "speed_km_per_s": 3.5, "lifetime_ps": 6.0, "percent_of_heat": 4.3}, {"branch": 1, "at": "q = (0, 1/5, 1/5)", "equivalent_wavevectors": 4, "frequency_cm-1": 34, "speed_km_per_s": 3.0, "lifetime_ps": 7.8, "percent_of_heat": 4.1}, {"branch": 2, "at": "q = (1/3, 0, −1/5)", "equivalent_wavevectors": 2, "frequency_cm-1": 38, "speed_km_per_s": 3.7, "lifetime_ps": 6.5, "percent_of_heat": 3.6}, {"branch": 1, "at": "q = (0, 0, 1/5)", "equivalent_wavevectors": 2, "frequency_cm-1": 27, "speed_km_per_s": 3.8, "lifetime_ps": 7.9, "percent_of_heat": 3.5}, {"branch": 1, "at": "q = (0, 1/5, 0)", "equivalent_wavevectors": 2, "frequency_cm-1": 30, "speed_km_per_s": 3.7, "lifetime_ps": 7.3, "percent_of_heat": 3.3}, {"branch": 2, "at": "q = (1/3, 1/5, 0)", "equivalent_wavevectors": 4, "frequency_cm-1": 48, "speed_km_per_s": 4.0, "lifetime_ps": 3.3, "percent_of_heat": 3.2}, {"branch": 2, "at": "q = (0, 1/5, 0)", "equivalent_wavevectors": 2, "frequency_cm-1": 37, "speed_km_per_s": 4.5, "lifetime_ps": 3.7, "percent_of_heat": 2.5}], "heat_capacity_weighted_anharmonic_linewidth_percent_of_frequency": 6.4, "that_linewidth_without_four_phonon_scattering_percent": 3.5, "cubic_forces_at_classical_thermal_displacements_percent_of_harmonic": 19, "four_phonon_percent_of_heat_carrying_phonons_scattering": 27, "tunnelling_percent_of_conductivity": 53}, "structure": {"cell": {"a": 11.575, "b": 8.355, "c": 9.914, "beta": 119.07}, "sites": [["Cu", "4c", 0.25, 0.25, 0], ["Mg", "4e", 0, 0.5464, 0.25], ["P", "8f", 0.0103, 0.238, 0.4787], ["P", "8f", 0.1959, 0.0107, 0.7078], ["O", "8f", 0.037, 0.3767, 0.4076], ["O", "8f", 0.054, 0.2648, 0.9216], ["O", "8f", 0.0734, 0.1086, 0.1515], ["O", "8f", 0.1461, 0.1457, 0.5774], ["O", "8f", 0.1935, 0.4264, 0.7993], ["O", "8f", 0.2193, 0.0772, 0.8572]], "relaxed_in": "r²SCAN", "starting_structure": "a calculated one from the Materials Project"}, "ground_state": {"method": "r²SCAN", "program": "dft", "energy_above_hull_meV_per_atom": 4, "magnetic_order": "ferromagnetic", "kind_of_order_is_decided_in_this_method": false}, "notes_on_the_results": {"notes": ["The direction of the lowest principal value lies 21° from a.", "The conductivity would be 34% higher without four-phonon scattering, and unchanged in the relaxation-time approximation.", "Our own correction for the longest sound waves, which phono3py's mesh samples poorly, gives 8% of the conductivity.", "The grains' walls are taken to scatter every phonon. The conductivity in grains includes 0.77 W/(m K) of tunnelling, which was calculated again with the walls' scattering added to the modes' widths. The values by axis within one grain include tunnelling.", "Tunnelling isn't calculated again for the mean values without four-phonon scattering and with one isotope of each element, but is held at 0.77 W/(m K).", "By the fitted force constants, the lowest optical mode at Γ is 84 cm⁻¹, with 95% of its kinetic energy on O (42% on O3 and 31% on O4); and the lowest mode of the waves that double the cell, at the zone-boundary point q = (1, 0, 0), is 54 cm⁻¹, with 83% of its kinetic energy on O (32% on O3 and 23% on O4). A mode can be low because its atoms are heavy, so these shares needn't show which atom is held most loosely.", "At 600 K its phonons are strongly damped. Heat then also shifts their frequencies, which is left out, and can change the value by a third or more.", "A separate calculation of its harmonic spectrum, by frozen waves, found no imaginary mode at its own wavevectors.", "The remaining notes are on the crystal's structure and ground state.", "The magnetic order is undecided, since the lowest states are too close to rank with confidence.", "Without a U, the gap in r²SCAN of a compound with moments on an open d shell can be several times too narrow."]}, "run_times": {"this_property": ["Drawing of randomly displaced supercells: 4 s on 4 vCPUs (AMD EPYC).", "r²SCAN single point, 74 runs (spin-polarised): from 20 s (108 atoms, 4 k-points) to 2.6 min (180 atoms, 12 k-points) on 16 vCPUs (AMD EPYC), summing to 69 min.", "PBEsol+U single point, 3 runs (36 atoms, spin-polarised): from 12 s (36 k-points) to 27 s (100 k-points) on 16 vCPUs (AMD EPYC), summing to 52 s.", "PBEsol+U search for the lowest filling of the orbitals (36 atoms, 9 k-points, spin-polarised, light settings): 2.4 min on 4 vCPUs (AMD EPYC).", "PBEsol+U relaxation (36 atoms, 36 k-points, spin-polarised, 7 steps): 28 s on 16 vCPUs (AMD EPYC).", "PBEsol+U single point with band energies, 2 runs (36 atoms, 100 k-points, spin-polarised): 34 s (bands at 23 k-points) and 42 s (bands at 74 k-points) on 16 vCPUs (AMD EPYC).", "PBEsol+U DFPT permittivity and Born charges with their ground state (36 atoms, 45 k-points, further k-points of its own for the field's response, spin-polarised): 1.8 min on 16 vCPUs (AMD EPYC).", "phono3py and FourPhonon, phonon Boltzmann transport with three-phonon scattering and randomly sampled four-phonon processes, after a fit of force constants to given forces (36 atoms, 150 three-phonon q-points): 13 min on 16 vCPUs (AMD EPYC).", "Together these used 23 vCPU-hours."]}}